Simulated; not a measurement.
{"formula": "Cd2ZnO3", "space_group": "Imm2", "property": "point defect", "of": {"defect": "interstitial Cd"}, "method": {"name": "r²SCAN supercell at one k-point, searched from several starting structures in PBEsol, relaxed in VASP, given its energies by single points in our DFT code, corrected for its size, and set against HSE06's band edges", "program": "VASP 6.6.1 for the supercells' structures, with our DFT code for their energies, our DFT code for the band edges and the permittivity, and pydefect 0.10.1 for the correction", "known_error": "This sort of defect wasn't checked systematically, but donors' levels deeper than 0.1 eV were 0.4 eV from measured ones on average, and anion vacancies' 0.6 eV; formation energies were 0.5 eV off for Schottky and Frenkel pairs, nearly all in halides, and a like calculation of neutral oxygen vacancies was 0.8 eV off. All those tests but the oxygen vacancies' had VASP's energies for the supercells, and not our DFT code's. The cells weren't relaxed again in our DFT code, which would usually change the energies only slightly."}, "notes": ["The remaining notes are on the crystal's structure and ground state.", "The gap of an oxide of Zn, Cd, In or tetravalent Sn in r²SCAN is often half the real one."], "caution": "Some of these results are doubtful; see the notes after them.", "values": {"host_band_gap_eV": 1.26, "stable_charges": [2, 1, 0], "further_charges_may_be_stable": true, "transition_levels": [{"charges": "+2/+1", "above_valence_band_eV": 1.22, "below_conduction_band_eV": 0.04, "kind": "shallow donor"}, {"charges": "+1/0", "above_valence_band_eV": 1.25, "below_conduction_band_eV": 0.01, "kind": "shallow donor"}], "formation_energy_with_fermi_level_at_valence_band_top_eV": {"+2": -1.8, "+1": -0.58, "0": 0.66}, "formation_energy_with_fermi_level_in_mid_gap_eV": -0.54, "growth_for_these_energies": {"favours_the_defect": "most", "chemical_potentials_from_elements_at_0_K_eV": {"Cd": 0.0}, "in_equilibrium_with": ["the phases into which the crystal would decompose, in its place", "elemental Cd"]}, "opposite_growth": {"chemical_potentials_from_elements_at_0_K_eV": {"Cd": -1.41}, "in_equilibrium_with": ["the phases into which the crystal would decompose, in its place", "O₂ gas at 1000 K and 1 bar", "solid CdO from the Materials Project"], "adds_to_formation_energy_eV": 1.41}}, "structure": {"cell": {"a": 3.42, "b": 10.414, "c": 4.924}, "sites": [["Cd", "4d", 0, 0.3369, 0], ["Zn", "2a", 0, 0, 0.0044], ["O", "2b", 0, 0.5, 0.7157], ["O", "4d", 0, 0.1548, 0.7773]], "relaxed_in": "r²SCAN", "starting_structure": "a calculated one from the Alexandria database"}, "ground_state": {"method": "r²SCAN", "program": "our DFT code", "energy_above_hull_meV_per_atom": 77, "magnetic_order": "none"}, "notes_on_the_results": {"notes": ["Charges from +2 to 0 were calculated, in a supercell of 54 atoms whose images lie 10.3 Å apart. There, at one mean-value k-point, away from Γ, VASP relaxed eleven defect structures with PBEsol, and then, with r²SCAN, the best at each charge that the defect held. A relaxation stops, often at its first step in the second functional, once it is predicted to gain under 4 meV more in the first or 8 meV in the second, and that gain is counted. One that runs out of steps may have up to 50 meV left. The size correction (after Kumagai and Oba) uses a static permittivity of 11.1 to 11.8 by axis, from our DFT code's perturbation theory with r²SCAN. That functional gives this crystal a direct gap of only 0.23 eV, so the permittivity is a rough one, from a coarse k-mesh that avoids the points of high symmetry.", "Aligned by the mean electrostatic potential, HSE06's valence-band top lies 0.74 eV below r²SCAN's, and its conduction-band bottom 0.31 eV above r²SCAN's, whose gap is 0.22 eV with the supercell's settings. Unless it is said below, a deep level stays put while those edges move, so its depth changes by that edge's shift.", "The formation energies and levels are from single points in our DFT code with r²SCAN, at the same k-point, on the structures that VASP relaxed: the perfect cell's and the defect's at a charge of +2. The elements' energies are our DFT code's too, as the chemical potentials are. The structures, the spins, the orbitals that decide which states count and the band masses are VASP's. So are r²SCAN's own gap and band edges above.", "The level (+2/+1) is shallow: no deeper state of its electron was found by a search that began in PBEsol, and a hydrogen-like model with a calculated band mass of 0.1 free-electron masses binds it by roughly 0.042 eV. The level (+1/0) is shallow: no deeper state of its electron was found by a search that began in PBEsol, and a hydrogen-like model with a calculated band mass of 0.1 free-electron masses binds it by roughly 0.011 eV.", "At a charge of +2, it has 4 O at 2.10 to 2.31 Å, and one Zn atom has moved 2.5 Å away from it.", "These energies put the crystal 77 meV per atom above its competing phases of other formulas, so it is taken as level with them, which narrows the chemical potentials' range or fixes them.", "No run was made at a negative charge, since the search stops where PBEsol shows no level of the defect's own for more electrons, so such a state isn't ruled out. At a charge of +2, three of the structures began with this Cd exchanged with a nearby Zn. Low-lying results were relaxed at neighbouring charges too. The promising ones were relaxed with r²SCAN too, and were to count only where they lay over 0.05 eV below the best other structure. In VASP's runs with r²SCAN, those led to a lower structure than the rest of the search did, by 0.67 eV at +2. At +2 this Cd has taken the place of one Zn, and lies 0.27 Å from that site. So the defect is there really Cd on Zn's site, with an interstitial Zn 2.78 Å away. At +2 that Zn has 4 O at 1.97 to 2.01 Å. No barrier between the forms was calculated, so a higher one may persist, with other levels. With a shallow or a trapped carrier, the defect keeps the form that it has at the charge which binds that carrier. The distortions that might trap a carrier at +2 were sought only on the Cd and the atoms nearest it, which needn't include the displaced Zn. Once this Cd has the site of one Zn, and that atom lies about 3.7 Å away or more, the two are taken as separate defects, and aren't counted here. Those may together cost less.", "Where this defect's charge is +2, an atom has left its site, or a carrier lies some way off, so the defect has no clear centre. The size correction's point charge is then put at whichever of several places, among the defect's parts, makes the correction largest. One point charge describes so extended a defect only roughly, so that energy and its levels are less sure.", "O₂ is taken as no richer than at 1000 K and 1 bar, and all else is at 0 K. With the Fermi level less than 0.90 eV above the valence-band top its energy is below zero, so it would form until it had pushed the Fermi level back. No growth is in equilibrium with so unstable a crystal. Its own atoms' chemical potentials are on average 0.08 eV higher than those that are used, and one element's may be many times that, which would shift the formation energies, but not the levels.", "Only its likeliest places were calculated, so a lower one may have been missed. With so narrow a gap in r²SCAN the bands are far from parabolic, so the band mass is rough, and so is a shallow level's depth. Only the nearest neighbours are listed, so longer bonds may be left out."]}, "run_times": {"this_property": ["Our DFT code, r²SCAN single point (6 atoms, 120 k-points): 5 s on 4 vCPUs (Intel Xeon 6975P-C).", "Our DFT code, HSE06 single point (6 atoms, 243 k-points): 35 s on 16 vCPUs (AMD EPYC).", "Our DFT code, r²SCAN single point with band energies (6 atoms, 243 k-points, bands at 4 k-points): 11 s on 4 vCPUs (Intel Xeon 6975P-C).", "Our DFT code, r²SCAN DFPT permittivity and Born charges with their ground state (6 atoms, 135 k-points): 6.2 min on 4 vCPUs (AMD EPYC 7R32).", "Our DFT code, r²SCAN DFPT Γ-point phonons with their ground state (6 atoms, 135 k-points): 12 min on 4 vCPUs (Intel Xeon 6975P-C).", "pydefect, finite-size charge corrections, 11 runs: 1 to 4 s each on 4 vCPUs, summing to 27 s.", "Our DFT code, r²SCAN single point, 2 runs (1 k-point): 21 s (54 atoms) and 23 s (55 atoms, charged cell) on 4 vCPUs (Intel Xeon).", "Its runs, timed or not, include those on the perfect crystal, and any on an element, but not those behind its hull of competing phases."]}}